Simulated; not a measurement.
{"step": "MoH2(cyclo[CCHCHCHCH])(Cp)* → MoH2(Cp)* + cyclo[CCHCHCHCH]*", "abbreviations": {"Cp": "cyclopentadienyl, C5H5"}, "face": "β-Mo₂N(001)", "about": "Part of a network of reactions for the thermal atomic layer deposition of Mo2N on itself. The slab was cut from the crystal at rev-vdW-DF2's lattice (a = 4.244, c = 7.987 Å), and is 10.3 Å thick, with its lowest 67% of atoms held and Mo and N outermost. In rev-vdW-DF2 it had the lowest surface energy of 12 endings with the film's own formula, of 8 low-index faces that aren't polar, each in its smallest cell. In rev-vdW-DF2's tests of this slab with Cl, CO and an adatom, a finer k-mesh than the energies' moved an energy of adsorption by up to 0.03 eV (1.3%), a wider cell (where the site was the same) by 0.01 eV (0.4%), and more held layers by 0.01 eV (0.6%), where the percentages are of those energies' mean size. In rev-vdW-DF2 3.5% of the bulk crystal's phonon modes are imaginary, down to 125i cm⁻¹, so it may distort, though this slab didn't. By that functional's static energies this ending would take up more N wherever the film is stable, so a lone fragment here binds to a face that would probably be partly covered. Vibrations are taken on a rigid slab, so by the reduced mass the stretch of a bond to one of its N, other than H's, can be a quarter or more too low. The film is taken to be this form of the crystal, though it may grow in another, or be amorphous.", "method": "Plane-wave PAW DFT in our DFT code. rev-vdW-DF2 made the structures and vibrations, from starts that learned potentials proposed, and r²SCAN+rVV10, optB88-vdW and RPBE are single points on those structures. optB88-vdW is close kin to rev-vdW-DF2, so their agreement shows little, and RPBE has no dispersion, so it binds large fragments too weakly. A star marks what is adsorbed. Each fragment is alone in its cell on a clean face, where a film that grows is crowded and rough. Energies are electronic, with no zero-point energy unless they say so. The slab is Mo108N54, with its lowest 108 atoms held, in a cell of 1.62 nm² by 27.5 Å, with a dipole correction. Its k-mesh is 2×2 shifted for structures and 2×2 shifted for energies, which are extrapolated from a Gaussian smearing of 0.2 eV. Each energy had a search for lower electronic states. rev-vdW-DF2's also tested for a magnet, and the other methods have spin only where it found one. Wavenumbers are with the slab held still, so by the reduced mass the stretch of a bond to one of its atoms is too low, by up to about half where that atom is much the lighter. Reactants and products are each at their lowest found, and apart, from runs that aren't among those timed here. Atoms count as bonded within 1.22 times the sum of their covalent radii plus 0.1 Å, and hollows of different stacking aren't told apart.", "search": "The learned potential PET-MAD began 32 scans, and refined the lowest, which it also tried at 24 other places. Another learned potential climbed from 32 copies of the lowest tops. DFT tried 2 of the lowest paths, and a lower one may exist. Moves between sites and conformers are taken to be faster than the step. One calculator jumped between all these structures, which is the likely cause of any warning on its trajectory's energy.", "known_errors": ["Against 15 barriers of small molecules on Ru, Rh, Ir and NiAl, derived from measurements (three are those of functionals that match molecular beams, one of them RPBE), the mean absolute error was 0.41 eV (46% of the mean size) in rev-vdW-DF2, 0.50 (55%) in r²SCAN+rVV10, 0.35 (39%) in optB88-vdW and 0.16 (18%) in RPBE. On average rev-vdW-DF2 put the 7 from the gas 0.56 eV (77%) too low, the 5 splittings on the surface 0.29 eV (31%) too low and the 3 recombinations 0.28 eV (22%) too high. In rev-vdW-DF2, 29 differences between them of over 0.2 eV (0.87 on average) were 58% off, and 86% had the right sign. So rev-vdW-DF2 missed our pass mark (0.2 eV and 25%, with differences under 50% off and 85% right in sign). RPBE met it. Trends between faces are barely tested. No measured case had a halogen, a precursor or a large ligand, or was on Mo or a silicide.", "In all 26 whole reactions that were checked against tabulated enthalpies (of metal halides, carbonyls and RuO₄), all four methods put the way from the gaseous precursor to the film too far uphill, by a mean 1.6 to 1.9 eV a molecule (47% to 57% of the mean size). Their spread doesn't show this error, and how it's shared among the steps is unknown.", "A random 162 steps were searched again on PET-MAD alone, about three times as hard and from another seed. In rev-vdW-DF2 its top was over 0.1 eV lower (about 14% of a typical barrier) in 24, and that much higher in 11. Only 10 of the lower ones were converged saddles that lead to the products, and those were at most 0.5 eV lower.", "As a test of the program alone, VASP made r²SCAN+rVV10 single points on the same structures for 1099 steps of smaller fragments without spin. Its barriers differed from our DFT code's by a mean 0.004 eV (0.6% of their mean size), and by at most 0.03."], "outcome": "The top is a saddle that was converged on DFT's forces, with a negative curvature along its mode. DFT relaxations from its two sides gave the structures before and after it. Those could stop at 0.05 eV/Å, so either may be a shelf and no true minimum.", "top_above_the_reactants_eV": {"rev-vdW-DF2": 0.21, "r²SCAN+rVV10": 0.21, "optB88-vdW": 0.16, "RPBE": 0.09, "range": "0.12 eV, 72% of their mean size (0.05 eV without RPBE)"}, "reaction_energy_eV": {"rev-vdW-DF2": -0.32, "r²SCAN+rVV10": -0.32, "optB88-vdW": -0.31, "RPBE": -0.47, "range": "0.16 eV, 45% of their mean size (0.01 eV without RPBE)", "signs": "agree"}, "rates": {"about": "By transition-state theory, at kT/h over the highest in free energy of the top and the two sides, with no tunnelling, diffusion or count of equivalent paths. Where two fragments meet, a constant is per site, and is to be multiplied by both coverages. The adsorbate's atoms vibrate harmonically on a rigid slab, with imaginary modes and those under 50 cm⁻¹ raised to that, which understates the entropy of what is loosely bound.", "°C": [200, 300, 400], "forward": {"rev-vdW-DF2_zero_point_change_to_the_top_eV": 0.0, "rev-vdW-DF2_prefactor_over_the_top_at_300_°C_per_s": "2.7e+13", "log10_rate_constant_per_s": {"rev-vdW-DF2": [11.2, 11.6, 11.9], "r²SCAN+rVV10": [11.2, 11.6, 12.0], "optB88-vdW": [11.7, 12.1, 12.3], "RPBE": [12.4, 12.7, 12.8], "range": [1.2, 1.1, 0.9], "range_without_RPBE": [0.5, 0.5, 0.4]}}, "backward": {"rev-vdW-DF2_zero_point_change_to_the_top_eV": 0.0, "rev-vdW-DF2_prefactor_over_the_top_at_300_°C_per_s": "1.4e+13", "log10_rate_constant_per_s": {"rev-vdW-DF2": [7.5, 8.5, 9.3], "r²SCAN+rVV10": [7.5, 8.5, 9.2], "optB88-vdW": [8.1, 9.1, 9.7], "RPBE": [7.2, 8.3, 9.0], "range": [0.9, 0.8, 0.7], "range_without_RPBE": [0.6, 0.6, 0.5]}}}, "in_rev-vdW-DF2": {"apart": {"MoH2(cyclo[CCHCHCHCH])(Cp)*": "Mo to 4 Mo; C to 1 Mo (×2); C to 2 Mo (×2); H to 1 Mo (×2)", "MoH2(Cp)*": "Mo to 4 Mo; H to 1 Mo (×2)", "cyclo[CCHCHCHCH]*": "C to 2 Mo (×2); C to 1 Mo (×2); H to 1 Mo"}, "along_the_path": {"before": {"eV_against_the_top_on_the_structures_mesh": -0.13, "parting_Mo1–C12_Å": 2.29, "bonded": "Mo to 4 Mo; C to 1 Mo (×3); H to 1 Mo (×2)"}, "top": {"eV_against_the_top_on_the_structures_mesh": 0.0, "parting_Mo1–C12_Å": 2.82, "bonded": "Mo to 4 Mo; C to 1 Mo (×3); H to 1 Mo (×2)"}, "after": {"eV_against_the_top_on_the_structures_mesh": -0.09, "parting_Mo1–C12_Å": 3.42, "bonded": "Mo to 4 Mo; C to 1 Mo (×4); H to 1 Mo (×2)"}}, "at_the_top": {"bonds_to_the_slab_Å": {"Mo1–Mo(s)": [2.72, 2.9, 2.9, 2.92], "C12–Mo(s)": [2.17], "C13–Mo(s)": [2.46], "C19–Mo(s)": [2.46], "H21–Mo(s)": [1.88], "H22–Mo(s)": [1.88]}, "own_bonds_Å": {"Mo1–C2": 2.29, "Mo1–C4": 2.29, "C2–C4": 1.43, "Mo1–C6": 2.31, "C4–C6": 1.43, "Mo1–C8": 2.31, "C6–C8": 1.43, "Mo1–C10": 2.31, "C2–C10": 1.43, "C8–C10": 1.43, "C12–C13": 1.45, "C13–C15": 1.44, "C15–C17": 1.41, "C12–C19": 1.45, "C17–C19": 1.44, "Mo1–H21": 1.85, "Mo1–H22": 1.85}, "bader_charge_e": -1.03, "bader_charges_e": {"Mo1": 0.92, "C2": -0.13, "C4": -0.13, "C6": -0.1, "C8": -0.21, "C10": -0.1, "C12": -0.38, "C13": -0.19, "C15": -0.11, "C17": -0.12, "C19": -0.2}, "work_function_eV": {"clean": 4.16, "with_it": 3.83}, "d_band_centre_of_the_bonded_atoms_when_clean_eV": -0.29, "largest_move_of_a_slab_atom_Å": 0.18, "wavenumbers_cm-1": "77i 53 54 75 87 123 147 147 178 187 235 316 325 337 373 555 569 574 587 608 619 627 686 761 764 785 797 809 814 817 839 854 857 900 958 966 983 988 1029 1030 1042 1070 1090 1111 1209 1228 1229 1237 1243 1278 1337 1344 1348 1385 1394 1398 1424 2877 3034 3048 3100 3115 3140 3144 3151 3160", "structure_Å": "Mo1 0.00 0.00 1.73; C2 -0.71 0.42 3.88; H3 -1.35 -0.28 4.41; C4 0.73 0.42 3.87; H5 1.37 -0.27 4.40; C6 1.16 1.51 3.05; H7 2.18 1.77 2.82; C8 0.00 2.17 2.52; H9 -0.01 3.14 1.99; C10 -1.15 1.50 3.06; H11 -2.18 1.77 2.84; C12 0.01 -2.82 1.71; C13 1.18 -3.66 1.95; H14 2.18 -3.27 2.16; C15 0.74 -4.99 2.27; H16 1.39 -5.81 2.58; C17 -0.66 -5.02 2.25; H18 -1.29 -5.85 2.56; C19 -1.13 -3.69 1.92; H20 -2.15 -3.34 2.12; H21 -1.82 -0.28 1.52; H22 1.82 -0.29 1.51; Mo(s) -2.07 0.13 -0.30; Mo(s) 2.06 0.13 -0.30; Mo(s) -0.01 -1.88 -0.24; Mo(s) 0.00 2.21 -0.18; Mo(s) 2.05 -4.07 -0.32; Mo(s) -2.05 -4.07 -0.32"}}, "notes": ["Whatever has over nine atoms other than H is in a wider cell than the rest. Each energy is taken against its own cell's clean slab."], "doubts": ["Some of these results are doubtful; see the notes after them."], "notes_on_the_results": {"doubts": ["MoH2(cyclo[CCHCHCHCH])(Cp)* has a ring that lies on the slab, and holds its Mo by only one carbon, so it's well on the way to splitting."]}, "run_times": ["a search for a fragment's poses with the learned potential PET-MAD (184 atoms): 2,287 s on 16 vCPUs (AMD EPYC).", "a search for a step's saddles with the learned potential PET-MAD (184 atoms): 1,777 s on 16 vCPUs (Intel Xeon).", "rev-vdW-DF2 search for a saddle and its ends in our DFT code, with the learned potential PET-MAD choosing the steps, 2 runs (184 atoms): 1,705 to 2,567 s each on 16 vCPUs (AMD EPYC, Intel Xeon).", "rev-vdW-DF2 relaxation of a slab in our DFT code (162 atoms): 446 s on 16 vCPUs (Intel Xeon).", "rev-vdW-DF2 single point on a slab in our DFT code, with a search for lower electronic states, 3 runs (162 to 184 atoms): 73 to 807 s each on 16 vCPUs (AMD EPYC, Intel Xeon).", "r²SCAN+rVV10 single point on a slab in our DFT code, with a search for lower electronic states, 2 runs (162 to 184 atoms): 229 to 1,700 s each on 16 vCPUs (AMD EPYC, Intel Xeon).", "optB88-vdW single point on a slab in our DFT code, with a search for lower electronic states, 2 runs (162 to 184 atoms): 88 to 121 s each on 16 vCPUs (AMD EPYC, Intel Xeon).", "RPBE single point on a slab in our DFT code, with a search for lower electronic states, 2 runs (162 to 184 atoms): 68 to 362 s each on 16 vCPUs (AMD EPYC, Intel Xeon).", "searches for saddles and their ends with a learned potential, and not DFT (184 atoms): 31 s on one shared H100.", "rev-vdW-DF2 force constants of an adsorbate by finite differences in our DFT code, 4 runs (184 atoms): 1,648 to 4,699 s each on 16 vCPUs (AMD EPYC, Intel Xeon)."]}